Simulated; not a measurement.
{"formula": "YbCo6Ge6", "space_group": "P6/mmm", "property": "electron–phonon coupling and superconductivity", "method": {"name": "An attempt at harmonic phonons and their coupling to the electrons by linear response in r²SCAN, without spin–orbit coupling", "program": "dft", "known_error": "In our tests, several metals that have been made had an imaginary phonon in PBEsol, and of the 48 that didn't, three had one in r²SCAN."}, "notes": ["The run wasn't on the structure given, but on the one to which it relaxes again in r²SCAN without moments.", "The remaining notes are on the crystal's structure and ground state.", "r²SCAN binds trivalent Yb too weakly, by about 0.6 eV for each Yb atom beyond its usual error, and divalent YbCl₂ by 0.4, in our tests against measurement. It also puts Yb's filled 4f levels too high, which narrows the gap of a compound of divalent Yb or closes it. r²SCAN puts the magnetic metals Cr, Fe and Co too low in energy beside many of their compounds, so one that has been made can seem unstable, most of all where that element is among its competing phases.", "A non-collinear magnetic order, of which none was calculated, may be lower.", "r²SCAN can give a metal moments that are too large, or that the real one lacks, and can choose the wrong order."], "caution": "The crystal's structure or ground state is in some doubt; see the notes after the results.", "values": {"electron_phonon_coupling_lambda": null, "superconducting_temperature_K": null}, "structure": {"cell": {"a": 5.063, "c": 7.847}, "sites": [["Yb", "1a", 0, 0, 0], ["Co", "6i", 0.5, 0, 0.2517], ["Ge", "2c", "1/3", "2/3", 0], ["Ge", "2d", "1/3", "2/3", 0.5], ["Ge", "2e", 0, 0, 0.3444]], "relaxed_in": "r²SCAN", "starting_structure": "a calculated one from the Materials Project"}, "ground_state": {"method": "r²SCAN", "program": "dft", "energy_above_hull_meV_per_atom": 62, "magnetic_order": "antiferromagnetic"}, "notes_on_the_results": {"notes": ["No value is given. The ground state has moments, which a run in PBEsol didn't keep, and this calculation is of the crystal without them. r²SCAN treats the f electrons of Yb as ordinary band electrons, which is wrong where they are nearly localised. Semilocal functionals put Yb's filled 4f levels too high, which makes metals of some of its compounds that are really insulators, and this may be one.", "In r²SCAN it has an imaginary harmonic phonon, of 11.3i meV at Γ. The crystal may distort, or be held by its atoms' own motion, or the functional may be wrong. In that phonon, Co has 100% of the atoms' mean square displacement. That displacement is 100% in the plane of a and b. Of the mean square motion between Co and its nearest neighbours (Ge and Co), 10% is along the bonds and the rest across them.", "The remaining notes are on the crystal's structure and ground state.", "In its magnetic order, a distortion strains the crystal by up to 1.0% and shifts atoms by up to 0.01 Å, which is averaged out in the structure that is given.", "Spin–orbit coupling takes the ground state's density of states at the Fermi level from 0.50 to 0.71 per eV per atom. So large a change may come from a sharp peak, and is then unreliable."]}, "run_times": {"this_property": ["r²SCAN single point, 2 runs (13 atoms): 6 s (75 k-points) and 16 s (700 k-points) on 4 vCPUs (Intel Xeon).", "r²SCAN relaxation (13 atoms, 320 k-points, 6 steps): 9 s on 16 vCPUs (Intel Xeon).", "r²SCAN DFPT electron–phonon coupling with its ground state, Boltzmann resistivity and Eliashberg equations, stopped early after an imaginary phonon (13 atoms, 144 k-points, 18-point q-mesh): 8.4 min on 60 vCPUs (Intel Xeon).", "Together these used 8.5 vCPU-hours."]}}